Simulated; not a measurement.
{"formula": "Ba2Ga3Al6", "space_group": "P-62m", "property": "optical response and colour of a metal", "method": {"name": "r²SCAN", "program": "dft", "known_error": "In our tests on 21 metals, its reflectance near 633 nm missed the measured one by 4 percentage points in the median, but by 19 to 28 in copper, TiN and AuAl₂, and in an earlier test by 38 in VN."}, "notes": ["The spectrum is that of independent particles, without local fields or spin–orbit coupling. The free electrons' damping isn't calculated, but taken as 0.1 eV. The transitions between bands are smeared by 0.1 eV, and their lifetimes, which would smooth peaks and dips, are left out.", "A reflectance is a flat surface's at normal incidence, and the colour is that of its mirror reflection in daylight. They and ε are means over polarisations. The film is free-standing and has that mean ε, and the sunlight is AM1.5G. The sphere is far smaller than the wavelength, and a value for a range is a mean over photon energy.", "The lowest plasmon is taken as the first energy at which ε₁ rises through zero with an ε₂ under 2, or under 5 if that zero is sharp. The strongest peak of energy loss can lie far higher. Over 8 eV ε₁ often grazes zero, so the plasmon can be many eV wide, and another zero could have counted. Its energy hasn't been tested against measurement."], "values": {"unscreened_plasma_energy_of_free_electrons_eV": 3.39, "least_unscreened_plasma_energy_over_polarisations_eV": 3.33, "polarisation_of_plasmon_and_onset": "none, as they are those of the mean ε", "lowest_plasmon_eV": 12.16, "interband_onset_eV": null, "reflectance_percent": {"450 nm": 64, "550 nm": 60, "633 nm": 62, "650 nm": 61}, "permittivity_at_633_nm": {"ε1": 3.5, "ε2": 37}, "interband_ε2": {"0.5 eV": 43, "0.75 eV": 40, "1 eV": 33, "1.25 eV": 29, "1.5 eV": 30, "2 eV": 35, "3 eV": 20, "5 eV": 4.6}, "colour_CIELAB": {"L*": 82, "a*": 3, "b*": -3, "C*": 4}, "sunlight_absorbed_by_an_opaque_piece_percent": 40, "daylight_through_a_10_nm_film_percent": 14, "width_of_hyperbolic_range_eV": 0.0, "absorption_of_a_small_sphere_in_water_um2_per_um3": {"400 to 700 nm": 9.5, "700 to 1350 nm": 4.0}, "mean_interband_ε2_from_800_to_2500_nm": 34}, "structure": {"cell": {"a": 8.043, "c": 4.412}, "sites": [["Ba", "2c", "1/3", "2/3", 0], ["Ga", "3g", 0.3624, 0, 0.5], ["Al", "3f", 0.1877, 0, 0], ["Al", "3g", 0.7071, 0, 0.5]], "relaxed_in": "r²SCAN", "starting_structure": "a calculated one from the Alexandria database"}, "ground_state": {"method": "r²SCAN", "program": "dft", "energy_above_hull_meV_per_atom": 56, "magnetic_order": "none"}, "notes_on_the_results": {"notes": ["The free electrons' plasma energy is 3.39 eV (3.3 across c and 3.5 along c). The mean ε₁ first rises through zero at 0.63 eV, but with an ε₂ of 46 that is too damped to count as a plasmon. The lowest zero that is sharp, or has little loss, is the plasmon at 12.16 eV.", "Up to 8 eV, the mean ε₂ of the transitions between bands has a local peak of 37 at 2.0 eV. It is already over 1 at 0.3 eV, the lowest energy that is looked at, so no onset is given. A clear window, in which it stays under 1 just above the plasmon, is looked for only where the plasmon lies under 5 eV.", "At 633 nm, by axis, ε is 7.0 + 40i across c and −3.5 + 29i along c.", "The absorption of a small sphere of it in water has no strong, clear peak between 0.5 and 5 eV, but rises to 83 μm² per μm³ by 5 eV. The sphere's plasmon needs ε₁ near −3.5 and a small ε₂.", "From 0.53 eV to 1.08 eV, ε₁ is negative for one polarisation and positive for another, and that is the widest of several such stretches. But to count as hyperbolic it has to be larger in size than ε₂ in both, and no such range is 0.05 eV wide. Within that stretch it comes nearest at 0.80 eV, where ε is 13 + 36i across c and −16 + 49i along c."]}, "run_times": {"this_property": ["r²SCAN single point with independent-particle optics (11 atoms, 360 k-points, 120 bands, k·p interpolation between the k-points): 96 s on 4 vCPUs (AMD EPYC)."]}}